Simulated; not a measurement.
{"property": "hyperfine couplings of a paramagnetic defect, as ESR and ENDOR would see them", "host": "monoclinic HfO₂", "formula": "HfO2", "defect": "an interstitial Fe", "symbol": "Fe_i", "charge": 0, "spin_S": "1", "method": "Every coupling is calculated by DFT, and not measured, in the plane-wave PAW program VASP 6.6.1 (a patched build), with the tensors as in Szász, Hornos, Marsman and Gali (Phys. Rev. B 88, 075202). Each is under its method's name: the screened hybrid HSE06; DD-PBE0, an unscreened hybrid with a share of 1/ε∞ = 0.22 of exact exchange (with ε∞ from r²SCAN in our DFT code); the meta-GGA r²SCAN; or the GGA PBEsol. With less exact exchange a trapped carrier tends to spread further. The cell has 144 sites, on r²SCAN's lattice from our DFT code, with the Γ point alone, a cutoff of 400 eV and the PAW files Fe_pv, Hf_sv and O. The starting structure and the spin came from an earlier search over sites, shapes and spins, in r²SCAN and HSE06 in our DFT code. HSE06 relaxed it at that spin, aiming at forces under 0.05 eV/Å. Each method was then made self-consistent at that one structure and spin, from HSE06's orbitals. The contact term includes VASP's perturbative term for the core's polarisation at Fe and O, which VASP finds with a GGA's potential in every method. It leaves out the frozen core's polarisation at Hf. No quadrupole coupling is given for Hf, as the field gradient there depends too much on the PAW file or on spin–orbit coupling. No zero-field splitting is given, since this method can't give one for spins on heavier atoms or on separate anions. The calculation is scalar-relativistic, with no spin–orbit coupling, and so has no g shift and no orbital term. It has no vibrations either. Nuclear spins, moments and abundances are from EasySpin's table, after Stone (IAEA INDC(NDS)-0658 and 0650).", "lab_check": "For transition-metal guests' own nuclei, the method missed its check against 28 measured couplings: HSE06's median error in a coupling's size was 39%, with 8 within 30%. DD-PBE0's was 39%, r²SCAN's 51% and PBEsol's 48%. Even the 16 d³ and d⁵ ions of V to Fe, which have little orbital moment, were all too small in size in HSE06, by 30 to 57%. The 5 d⁷ and d⁸ ions of Co, Ni and Cu, whose orbital term is left out, were all too large, by 15 to 216%. For nuclei other than transition-metal guests' own, the method passed its check against 73 measured couplings of 45 centres: HSE06's median error in a coupling's size was 7%, with 65 within 30%. DD-PBE0's was 7%, r²SCAN's 10% and PBEsol's 19%. HSE06's median error in 16 measured quadrupole couplings' sizes was 8%, and 58 of 71 centres had the point group of their source's model. Signs weren't checked, and many of the measured values were read from abstracts or from others' tables. Another 8 measured centres have no finished calculation.", "known_error": "In tests in HSE06 on a few centres, the largest coupling of the atom with the most spin changed by up to 7% in a cell twice as large (5 centres, in SiC, AlN, Si₃N₄ and HfO₂), by up to 3% with a higher cutoff and finer grids (9 centres), and by under 1% when relaxed further (10). In the first two of those tests, weaker couplings changed by up to 11% and 6%. All of those were at the Γ point. For five more centres in smaller cells of InGaZnO₄, In₂O₃ and ZnO, three of them at a mean-value point, the higher cutoff and finer grids changed none by over 4%. In narrower gaps the spin reaches further, and the errors are larger: for Se⁺ in Si, in PBEsol, 512 sites on a mesh changed the nearest Si's coupling by about 20%, and a weaker one by over a factor of two. Each PAW file was tested on a few small radicals or free ions, against all-electron X2C in PySCF in the same functional, with the coupling's operator by our own code. Each isotope below has VASP's error in a for the worst test with s-like spin, and for the worst with pure p or d spin, whose a comes from polarisation alone, where there was such a test. Those errors are percentages of the all-electron HSE06 value, and a positive one lies on the side away from zero. With p or d spin, much of r²SCAN's and PBEsol's difference from HSE06 in a is this error in the core's treatment, so b and the atoms' spins compare the functionals more fairly. The field gradients weren't tested in that way. Quadrupole couplings of B, Zn, Ga, Ge and In may be somewhat off. Searching 47 defects again, with three times the random moves, found a state that was over 0.1 eV lower at 5 of their 154 stable charges (3%), all in oxides.", "definitions": "Couplings are for H = S·A·I, with the state's whole spin S, and include the sign of the isotope's magnetic moment. The isotropic part a is the contact term. The axial part b is half of the dipolar principal value of largest size, so an axial tensor has a + 2b along its axis and a − b across it. At g = 2, 28.0 MHz splits a line by 1 mT. Vzz is the electric field gradient's principal value of largest size, and η is |Vxx − Vyy|/|Vzz|. In the methods other than HSE06, b and Vzz are from the principal values whose axes lie nearest to HSE06's. An atom's spin is the net spin, in electrons, of all the space that is nearer to it than to any other atom, so a vacancy's is shared among its neighbours. The parts by angular momentum are those within its PAW sphere, which misses much of a diffuse orbital and can take in some of a neighbour's. Places are in Å from the defect's middle. They and the axes are in the Cartesian frame of the primitive cell below. A small v is a vacancy.", "notes": ["Spin lies in the d shell of Fe and Hf. Except in high-spin d⁵ and octahedral d³, the missing orbital term can change its couplings by up to a factor of three, or even their sign."], "structure_in_HSE06": {"in_words": "One Fe lies between the sites, with 6 O at 1.96 to 2.52 Å and 4 Hf at 2.55 to 2.75 Å.", "atoms_as_element_x_y_z_spin": ["Fe 0.00 0.00 0.00 2.58", "O 0.75 -1.28 -1.29 0.00", "O 1.24 1.57 -0.32 0.02", "O -1.62 0.99 0.75 0.00", "O 0.18 -1.95 1.39 0.01", "O -1.14 1.05 -1.84 0.03", "O 0.68 0.59 2.35 0.02", "Hf -1.10 -0.53 2.23 -0.09", "Hf 2.43 -0.08 -0.98 -0.08", "Hf -0.63 -2.62 -0.44 -0.15", "Hf -0.57 2.64 -0.50 -0.03", "Hf -2.73 -0.12 -0.88 -0.12", "O -2.32 -1.61 0.61 -0.06"]}, "spin_on_all_atoms_by_element": {"HSE06": {"Fe": 2.58, "Hf": -0.49, "O": -0.09}, "DD-PBE0": {"Fe": 2.53, "Hf": -0.47, "O": -0.07}, "r²SCAN": {"Fe": 2.4, "Hf": -0.4, "O": 0.0}, "PBEsol": {"Fe": 2.12, "Hf": -0.23, "O": 0.11}}, "isotopes": {"⁵⁷Fe": {"I": "1/2", "γ/2π_MHz/T": 1.379, "natural_abundance_percent": 2.119, "tests_on_radicals": {"with pure d spin": {"all_electron_a_in_HSE06_MHz": -40.0, "VASP's_error_percent": {"HSE06": -3, "r²SCAN": 23, "PBEsol": 2}}}}, "¹⁷O": {"I": "5/2", "γ/2π_MHz/T": -5.774, "Q_barn": -0.0256, "natural_abundance_percent": 0.038, "tests_on_radicals": {"with s-like spin": {"all_electron_a_in_HSE06_MHz": -275, "VASP's_error_percent": {"HSE06": 3, "r²SCAN": 15, "PBEsol": 6}}, "with pure p spin": {"all_electron_a_in_HSE06_MHz": -58.8, "VASP's_error_percent": {"HSE06": 5, "r²SCAN": 69, "PBEsol": 19}}, "VASP's_error_in_b_in_HSE06_percent": 2}}, "¹⁷⁷Hf": {"I": "7/2", "γ/2π_MHz/T": 1.728, "Q_barn": 3.37, "natural_abundance_percent": 18.6, "tests_on_radicals": {"with pure d spin": "none", "with s-like spin": {"all_electron_a_in_HSE06_MHz": 511, "VASP's_error_percent": {"HSE06": 10, "r²SCAN": 10, "PBEsol": 12}}, "VASP's_error_in_b_in_HSE06_percent": -7}}}, "about_the_shells": "No symmetry was imposed on the runs. The approximate point group has those of the crystal's operations that keep the nearby atoms within 0.07 Å (0.2 Å in a flexible network, if its bonds match), and the main spins and their couplings within 15%, in HSE06 or on a mesh if one was run. Spins and tensors are averaged over it, since the supercell and its k-point often have less symmetry than the defect. Where they split like nuclei by more than that, the group found is too low. A shell is the nuclei of one element that lie about as far from the defect's middle and whose principal values match within about 5% of the largest, by symmetry or by chance. Its values are their mean, and its place, neighbours and axis are those of one of them. Only the defect's own atoms, those with the most spin and the most strongly coupled are given, and none that lies nearly as close to the defect's image in the next cell. The values are for one frozen structure, whose spin can be gathered on fewer atoms than ESR finds. A real centre that hops or tunnels between like distortions shows their average, and one on another of the host's sites may differ.", "approximate_point_group": "C1", "shells": [{"nucleus": "⁵⁷Fe", "count": 1, "role": "the defect's own and the one with the most spin in HSE06", "place_Å": "0.00 0.00 0.00", "neighbours": "3 O at 1.96 to 2.04 Å and 4 Hf at 2.55 to 2.75 Å", "spin_on_each_atom": {"HSE06": 2.58, "DD-PBE0": 2.534, "r²SCAN": 2.403, "PBEsol": 2.12}, "spin_in_its_sphere_in_HSE06": {"s": -0.004, "p": -0.017, "d": 2.636}, "isotropic_a_MHz": {"HSE06": -41.8, "DD-PBE0": -38.8, "r²SCAN": -26.0, "PBEsol": -11.5}, "core's_part_of_a_in_HSE06_MHz": -43.3, "axial_b_MHz": {"HSE06": -6.79, "DD-PBE0": -6.9, "r²SCAN": -6.46, "PBEsol": -7.93}, "principal_values_in_HSE06_MHz": [-55.4, -41.4, -28.7]}, {"nucleus": "¹⁷O", "count": 1, "place_Å": "-1.14 1.05 -1.84", "from_the_nearest_atom_with_the_most_spin_Å": 2.41, "neighbours": "4 Hf at 2.16 to 2.32 Å and 1 Fe at 2.41 Å", "spin_on_each_atom": {"HSE06": 0.028, "DD-PBE0": 0.029, "r²SCAN": 0.036, "PBEsol": 0.049}, "spin_in_its_sphere_in_HSE06": {"s": 0.003, "p": 0.027}, "isotropic_a_MHz": {"HSE06": -15.0, "DD-PBE0": -15.4, "r²SCAN": -17.8, "PBEsol": -18.9}, "core's_part_of_a_in_HSE06_MHz": 2.11, "axial_b_MHz": {"HSE06": -3.2, "DD-PBE0": -3.28, "r²SCAN": -3.66, "PBEsol": -4.08}, "principal_values_in_HSE06_MHz": [-21.4, -12.0, -11.7], "axis_of_b_in_HSE06": "0.54 -0.41 0.73", "quadrupole_coupling_eQVzz/h_MHz": {"HSE06": 0.76, "DD-PBE0": 0.76, "r²SCAN": 0.69, "PBEsol": 0.79}, "η_in_HSE06": 0.95}, {"nucleus": "¹⁷O", "count": 1, "place_Å": "1.24 1.57 -0.32", "from_the_nearest_atom_with_the_most_spin_Å": 2.02, "neighbours": "1 Fe at 2.02 Å and 3 Hf at 2.11 to 2.17 Å", "spin_on_each_atom": {"HSE06": 0.023, "DD-PBE0": 0.024, "r²SCAN": 0.027, "PBEsol": 0.032}, "spin_in_its_sphere_in_HSE06": {"s": 0.003, "p": 0.025}, "isotropic_a_MHz": {"HSE06": -11.1, "DD-PBE0": -10.8, "r²SCAN": -11.4, "PBEsol": -8.49}, "core's_part_of_a_in_HSE06_MHz": 2.21, "axial_b_MHz": {"HSE06": -3.27, "DD-PBE0": -3.25, "r²SCAN": -3.46, "PBEsol": -3.45}, "principal_values_in_HSE06_MHz": [-17.6, -8.31, -7.29], "axis_of_b_in_HSE06": "0.65 0.76 0.01", "quadrupole_coupling_eQVzz/h_MHz": {"HSE06": -1.61, "DD-PBE0": -1.66, "r²SCAN": -1.77, "PBEsol": -2.05}, "η_in_HSE06": 0.74}, {"nucleus": "¹⁷O", "count": 1, "place_Å": "0.68 0.59 2.35", "from_the_nearest_atom_with_the_most_spin_Å": 2.52, "neighbours": "3 Hf at 2.06 to 2.18 Å", "spin_on_each_atom": {"HSE06": 0.019, "DD-PBE0": 0.02, "r²SCAN": 0.023, "PBEsol": 0.033}, "spin_in_its_sphere_in_HSE06": {"s": 0.002, "p": 0.018}, "isotropic_a_MHz": {"HSE06": -10.8, "DD-PBE0": -10.9, "r²SCAN": -12.1, "PBEsol": -12.9}, "core's_part_of_a_in_HSE06_MHz": 1.38, "axial_b_MHz": {"HSE06": -2.5, "DD-PBE0": -2.53, "r²SCAN": -2.7, "PBEsol": -3.02}, "principal_values_in_HSE06_MHz": [-15.7, -8.32, -8.19], "axis_of_b_in_HSE06": "0.24 0.25 0.94", "quadrupole_coupling_eQVzz/h_MHz": {"HSE06": 1.68, "DD-PBE0": 1.65, "r²SCAN": 1.51, "PBEsol": 1.52}, "η_in_HSE06": 0.48}, {"nucleus": "¹⁷O", "count": 1, "place_Å": "0.18 -1.95 1.39", "from_the_nearest_atom_with_the_most_spin_Å": 2.41, "neighbours": "3 Hf at 2.06 to 2.11 Å", "spin_on_each_atom": {"HSE06": 0.009, "DD-PBE0": 0.013, "r²SCAN": 0.026, "PBEsol": 0.045}, "spin_in_its_sphere_in_HSE06": {"s": 0.003, "p": 0.017}, "isotropic_a_MHz": {"HSE06": -10.9, "DD-PBE0": -11.2, "r²SCAN": -13.1, "PBEsol": -13.0}, "core's_part_of_a_in_HSE06_MHz": 1.32, "axial_b_MHz": {"HSE06": -2.03, "DD-PBE0": -2.21, "r²SCAN": -3.0, "PBEsol": -3.81}, "principal_values_in_HSE06_MHz": [-15.0, -9.13, -8.58], "axis_of_b_in_HSE06": "0.10 0.79 -0.60", "quadrupole_coupling_eQVzz/h_MHz": {"HSE06": -0.98, "DD-PBE0": -1.0, "r²SCAN": -1.1, "PBEsol": -1.27}, "η_in_HSE06": 0.88}, {"nucleus": "¹⁷⁷Hf", "count": 1, "place_Å": "2.43 -0.08 -0.98", "from_the_nearest_atom_with_the_most_spin_Å": 2.62, "neighbours": "7 O at 2.09 to 2.25 Å and 1 Fe at 2.62 Å", "spin_on_each_atom": {"HSE06": -0.079, "DD-PBE0": -0.077, "r²SCAN": -0.083, "PBEsol": -0.06}, "spin_in_its_sphere_in_HSE06": {"s": -0.001, "p": -0.002, "d": -0.069}, "isotropic_a_MHz": {"HSE06": -10.9, "DD-PBE0": -10.8, "r²SCAN": -9.97, "PBEsol": -8.1}, "axial_b_MHz": {"HSE06": -1.2, "DD-PBE0": -1.19, "r²SCAN": -1.15, "PBEsol": -0.91}, "principal_values_in_HSE06_MHz": [-13.3, -10.9, -8.49]}, {"nucleus": "¹⁷O", "count": 1, "place_Å": "-1.62 0.99 0.75", "from_the_nearest_atom_with_the_most_spin_Å": 2.04, "neighbours": "1 Fe at 2.04 Å and 4 Hf at 2.16 to 2.32 Å", "spin_on_each_atom": {"HSE06": -0.004, "DD-PBE0": -0.003, "r²SCAN": 0.003, "PBEsol": 0.006}, "spin_in_its_sphere_in_HSE06": {"s": 0.002, "p": 0.007}, "isotropic_a_MHz": {"HSE06": -10.6, "DD-PBE0": -10.3, "r²SCAN": -9.46, "PBEsol": -6.76}, "core's_part_of_a_in_HSE06_MHz": 0.55, "axial_b_MHz": {"HSE06": -0.85, "DD-PBE0": -0.85, "r²SCAN": -0.91, "PBEsol": -0.72}, "principal_values_in_HSE06_MHz": [-12.2, -9.82, -9.59], "axis_of_b_in_HSE06": "0.94 -0.07 -0.35", "quadrupole_coupling_eQVzz/h_MHz": {"HSE06": -2.04, "DD-PBE0": -2.09, "r²SCAN": -2.18, "PBEsol": -2.35}, "η_in_HSE06": 0.87}, {"nucleus": "¹⁷⁷Hf", "count": 1, "place_Å": "-0.63 -2.62 -0.44", "from_the_nearest_atom_with_the_most_spin_Å": 2.73, "neighbours": "7 O at 2.10 to 2.24 Å and 1 Fe at 2.73 Å", "spin_on_each_atom": {"HSE06": -0.15, "DD-PBE0": -0.139, "r²SCAN": -0.102, "PBEsol": -0.046}, "spin_in_its_sphere_in_HSE06": {"s": -0.001, "p": -0.003, "d": -0.131}, "isotropic_a_MHz": {"HSE06": -1.75, "DD-PBE0": -2.17, "r²SCAN": -1.1, "PBEsol": -1.86}, "axial_b_MHz": {"HSE06": -2.54, "DD-PBE0": -2.42, "r²SCAN": -1.56, "PBEsol": -0.66}, "principal_values_in_HSE06_MHz": [-6.84, 1.71, -0.13], "axis_of_b_in_HSE06": "-0.07 0.98 0.17"}], "agreement_between_methods": {"about": "Each is against HSE06. The overlap is 1 − Σ|s − s′|/Σ(|s| + |s′|) over all atoms, and is 1 where their spins are the same. The counts and the mean are over the shells above that have a principal value of 5 MHz or more in HSE06, and the mean is of the changes' sizes, in the principal value whose axis lies nearest to that of HSE06's largest. DD-PBE0 has nearly HSE06's share of exact exchange in this host, so their agreement is little test.", "DD-PBE0": {"overlap_of_the_atoms'_spins": 0.99, "shells_with_the_same_sign_of_a": "8 of 8", "same_strongest_shell": true, "mean_change_in_the_largest_principal_value_percent": 3}, "r²SCAN": {"overlap_of_the_atoms'_spins": 0.94, "shells_with_the_same_sign_of_a": "8 of 8", "same_strongest_shell": true, "mean_change_in_the_largest_principal_value_percent": 18}, "PBEsol": {"overlap_of_the_atoms'_spins": 0.85, "shells_with_the_same_sign_of_a": "8 of 8", "same_strongest_shell": true, "mean_change_in_the_largest_principal_value_percent": 32}}, "host_crystal": {"space_group": "P2_1/c", "primitive_cell_Å": ["5.1136 0.0000 -0.0068", "0.0000 5.1816 0.0000", "-0.8647 0.0000 5.2237"], "supercell_matrix": [[-1, 2, -1], [1, 2, 1], [2, -1, -1]], "nearest_image_Å": 12.4}, "run_times": ["a rough start in PBEsol or PBEsol+U, an HSE06 relaxation, and the couplings in HSE06 and then in the three other methods, in VASP (145 atoms): 8,228 s on 16 vCPUs (Intel Xeon)."]}